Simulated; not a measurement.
{"formula": "Sr2MgIr3As4", "space_group": "P-4m2", "property": "Bader charges", "method": {"name": "r²SCAN, with Bader's analysis of the density", "program": "our DFT code", "known_error": "In our tests on over 100 crystals, our DFT code's and VASP's mean charges of an element differed by 0.01 e in the median, and by about 0.3 e at most, in perchlorates, where our DFT code's match a calculation with all the electrons."}, "notes": ["Sites are numbered by element in the order of the structure's list, and are given only where an element's atoms differ by 0.05 e or more.", "A Bader charge is not an oxidation state: in a salt it's usually smaller, and in an alloy it also counts how the atoms share the space.", "Our own script averages the atoms' charges, and gives any maximum of the density on a bond between two like atoms of a non-metal or metalloid to those atoms.", "Electrons between the atoms, as in an electride, count as an atom's unless the density has a maximum there.", "The values leave out spin–orbit coupling."], "structure": {"cell": {"a": 4.385, "c": 10.219}, "sites": [["Sr", "2g", 0, 0.5, 0.2613], ["Mg", "1a", 0, 0, 0], ["Ir", "1b", 0.5, 0.5, 0], ["Ir", "2g", 0, 0.5, 0.6093], ["As", "1c", 0.5, 0.5, 0.5], ["As", "1d", 0, 0, 0.5], ["As", "2g", 0, 0.5, 0.8558]], "relaxed_in": "r²SCAN", "starting_structure": "a calculated one from the Alexandria database"}, "values": {"mean_charges_e": {"Sr": 1.4, "Mg": 1.61, "Ir": -0.83, "As": -0.48}, "charges_of_unlike_sites_e": {"Ir1": -1.01, "Ir2": -0.74, "As1": -0.02, "As2": -0.01, "As3": -0.94}, "mean_basin_volumes_Å3": {"Sr": 17.6, "Mg": 6.1, "Ir": 23.5, "As": 21.2}}, "ground_state": {"method": "r²SCAN", "program": "our DFT code", "energy_above_hull_meV_per_atom": 125, "magnetic_order": "none"}, "run_times": {"this_property": ["Our DFT code, r²SCAN single point with Bader charges (10 atoms, 432 k-points): 51 s on 4 vCPUs (Intel Xeon)."]}}